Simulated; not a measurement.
{"formula": "Ca4Cu3Ge", "space_group": "Pmm2", "property": "plasma frequency and Fermi velocity", "method": {"name": "r²SCAN", "program": "The DFT code and BoltzTraP2 26.3.1", "known_error": "In our tests on 28 metals, its plasma frequencies missed the measured ones by 13% in the median and were mostly too high, most of all in the magnets Fe and FeSn, at 1.7 and 2.6 times the measured."}, "notes": ["BoltzTraP2 interpolated the bands from 480 irreducible k-points. The sums over the Fermi surface are at 300 K, without spin–orbit coupling. The plasma frequency is Drude's, unscreened. All electrons are taken to have one mean free path λ, which isn't calculated. Correlations that make electrons heavier are left out."], "values": {"plasma_frequency_eV": 3.23, "rms_fermi_velocity_1e5_m_per_s": 4.4, "resistivity_times_mean_free_path_1e-16_ohm_m2": 22.8, "lowest_plasma_frequency_eV": 2.06, "highest_plasma_frequency_eV": 3.93, "resistivity_times_mean_free_path_along_best_axis_1e-16_ohm_m2": 16.2, "resistivity_times_mean_free_path_along_worst_axis_1e-16_ohm_m2": 49.5}, "structure": {"cell": {"a": 4.271, "b": 4.39, "c": 10.306}, "sites": [["Ca", "1a", 0, 0, 0], ["Ca", "1b", 0, 0.5, 0.4958], ["Ca", "1c", 0.5, 0, 0.2823], ["Ca", "1d", 0.5, 0.5, 0.784], ["Cu", "1a", 0, 0, 0.6934], ["Cu", "1b", 0, 0.5, 0.1924], ["Cu", "1c", 0.5, 0, 0.5853], ["Ge", "1d", 0.5, 0.5, 0.0845]], "relaxed_in": "r²SCAN", "starting_structure": "a calculated one from the Alexandria database"}, "ground_state": {"method": "r²SCAN", "program": "dft", "energy_above_hull_meV_per_atom": 77, "magnetic_order": "none"}, "notes_on_the_results": {"notes": ["The plasma frequency is 3.93 eV along a, 3.40 along b and 2.06 along c, with a root mean square of 3.23. On their own k-mesh, these sums have 0.50 states per eV and atom at the Fermi level.", "The resistivity times λ is 16.2 × 10⁻¹⁶ Ω m² along a, 20.2 along b and 49.5 along c, with a harmonic mean of 22.8."]}, "run_times": {"this_property": ["r²SCAN single point with band energies (8 atoms, 252 k-points, bands at 82 k-points): 40 s on 4 vCPUs (AMD EPYC).", "r²SCAN single point with band energies, 4 runs (8 atoms, 252 k-points): from 13 s (bands at 195 k-points) to 23 s (bands at 480 k-points) on 16 vCPUs (AMD EPYC), summing to 78 s.", "BoltzTraP2, band interpolation and Boltzmann transport, 3 runs (8 atoms, 7 bands): from 4 s (82 irreducible k-points) to 5 s (480 irreducible k-points) on 4 vCPUs (AMD EPYC), summing to 14 s.", "Together these used 24 vCPU-minutes."]}}